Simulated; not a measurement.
{"formula": "RbBO2", "space_group": "R-3c", "property": "electric field gradients and quadrupole couplings", "method": {"name": "r²SCAN", "program": "dft", "known_error": "In our tests on 74 crystals, 83 quadrupole couplings of various elements lay typically 10% from the measured ones, and within 25% four times in five, though small ones can be far off."}, "notes": ["The gradients are for atoms at rest. Vzz is the tensor's principal value of largest size. A coupling is the size of eQVzz/h, for the isotope's tabulated quadrupole moment Q (Stone, IAEA, INDC(NDS)-0833, 2021). A site's number counts its element's sites in the structure's order.", "The remaining notes are on the crystal's structure and ground state.", "The gap in r²SCAN is typically 20 to 30% too narrow, by our tests."], "caution": "Some of these results are doubtful; see the notes after them.", "values": {"sites": {"Rb": {"Vzz_1e21_V_per_m2": -1.22, "asymmetry": 0.99, "isotope": "87Rb", "quadrupole_coupling_size_MHz": 3.93, "highest_NQR_line_MHz": 2.26}, "B": {"Vzz_1e21_V_per_m2": 2.44, "asymmetry": 0.77, "Vzz_axis": "along c", "isotope": "11B", "quadrupole_coupling_size_MHz": 2.4, "highest_NQR_line_MHz": 1.31}, "O1": {"Vzz_1e21_V_per_m2": -7.01, "asymmetry": 0.11, "isotope": "17O", "quadrupole_coupling_size_MHz": 4.34, "highest_NQR_line_MHz": 1.3}, "O2": {"Vzz_1e21_V_per_m2": 7.88, "asymmetry": 0.46, "isotope": "17O", "quadrupole_coupling_size_MHz": 4.88, "highest_NQR_line_MHz": 1.41}}}, "structure": {"cell": {"a": 13.178, "c": 7.719}, "sites": [["Rb", "18e", 0.4388, 0, 0.25], ["B", "18e", 0.1097, 0, 0.25], ["O", "18e", 0.2096, 0, 0.25], ["O", "18e", 0.8952, 0, 0.25]], "relaxed_in": "r²SCAN", "starting_structure": "a measured one from the Crystallography Open Database"}, "ground_state": {"method": "r²SCAN", "program": "dft", "energy_above_hull_meV_per_atom": 0, "magnetic_order": "none"}, "notes_on_the_results": {"notes": ["By Löwdin's projections, B's p orbital along the axis of Vzz holds 0.57 electrons, and the two across it 0.63 each on average. These counts move charge from anions to cations, so they compare only between sites with like neighbours, and to about 0.03 electron. In our tests an imbalance of under 0.2 electron followed the gradient poorly.", "Where the asymmetry is near 1, Vzz's sign and axis say little."]}, "run_times": {"this_property": ["r²SCAN single point with electric field gradients (24 atoms, 5×5×5 k-mesh): 11 s on 4 vCPUs (AMD EPYC).", "r²SCAN single point (24 atoms, 5×5×5 k-mesh): 16 s on 4 vCPUs (AMD EPYC).", "Together these used 1.8 vCPU-minutes."]}}